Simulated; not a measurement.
{"formula": "KNpBr6", "space_group": "C2/m", "property": "refractive index and optical absorption", "method": {"name": "r²SCAN+rVV10 by independent particles, moved to HSE06's gap, without excitons, local fields, phonons or spin–orbit coupling", "program": "dft", "known_error": "We have no test on magnets, and in our tests on 54 other crystals with direct gaps over 1.2 eV, it missed the refractive index measured below the gap by 3% on average."}, "notes": ["Spin–orbit coupling, which is left out, splits a partly filled f shell, and may change the gap and this spectrum markedly.", "The onsets share the error of HSE06's gap. We have no test on such magnets, and in our tests on four magnetic dioxides of actinides HSE06 missed the measured gap by 0.3 eV on average.", "The remaining notes are on the crystal's structure and ground state.", "A partly filled 5f shell has several states in r²SCAN, and a calculation can end in one that is up to 0.1 eV per atom above the lowest, with another gap and another ranking of the magnetic orders.", "The ground state's moments on neptunium are the spins alone, without the orbital moments that spin–orbit coupling brings. The real moments on neptunium, and their order, may be quite different, or they may vanish.", "r²SCAN puts the filled 5f levels of neptunium too high and the empty ones too low, so the real gap may be much wider than r²SCAN's, as it was by 1.5 to 2 eV in our tests of three dioxides.", "With spin–orbit coupling a gap in r²SCAN+rVV10 is usually too narrow, so it needn't be nearer the real one than the gap without.", "r²SCAN+rVV10 can choose the wrong magnetic order, or give one to a crystal that really has none."], "caution": "Some of these results are doubtful; see the notes after them.", "structure": {"cell": {"a": 8.018, "b": 11.042, "c": 6.703, "beta": 104.28}, "sites": [["K", "2a", 0, 0, 0], ["Np", "2d", 0, 0.5, 0.5], ["Br", "4i", 0.2233, 0, 0.6552], ["Br", "8j", 0.1513, 0.3299, 0.7698]], "relaxed_in": "r²SCAN+rVV10", "starting_structure": "a calculated one from the Alexandria database"}, "values": {"refractive_index_at_long_wavelengths": 2.01, "electronic_permittivity": 4.03, "refractive_index_at_589_nm": 2.23, "refractive_index_at_589_nm_by_polarisation": {"at 4° from a": 2.21, "along b": 2.22, "nearly perpendicular to the ab plane": 2.27}, "birefringence_at_long_wavelengths": 0.051, "birefringence_at_589_nm": 0.066, "abbe_number": null, "onset_of_direct_absorption_at_1_per_μm_eV": 2.23, "onset_above_band_gap_eV": 0.42, "onset_of_direct_absorption_at_10_per_μm_eV": 2.57, "direct_absorption_at_589_nm_per_μm": 0.27, "efficiency_of_an_ideal_solar_cell_0.5_μm_thick_by_direct_absorption_percent": 16.9}, "ground_state": {"method": "r²SCAN+rVV10", "program": "dft", "energy_above_hull_meV_per_atom": 61, "magnetic_order": "antiferromagnetic", "kind_of_order_is_decided_in_this_method": false}, "notes_on_the_results": {"notes": ["Every transition is moved up by 1.05 eV, which makes the least direct gap 1.88 eV, as in HSE06. The band gap in HSE06 is 1.81 eV, and without phonons nothing is absorbed between the two.", "The transition across r²SCAN+rVV10's least direct gap is forbidden or nearly so: its Kane energy 2|p|²/m is under 0.01 eV. No transition at that point up to 3.0 eV higher has a mean Kane energy of 1 eV.", "Direct absorption that is under 1 per μm, but can still matter in a thick piece, begins at the least direct gap of 1.88 eV.", "Some polarisation reaches 1 per μm at 1.98 eV, and at 2.38 eV all of them do, a spread of 0.40 eV. The first polarisation lies along b and the last at 26° from a, 90° apart. In between, the strongest absorption falls back to 0.13 per μm, at 2.15 eV.", "Up to 9 eV, the mean ε₂, smoothed by 0.1 eV, has 5 peaks, of which the lowest in energy and the most prominent are 2.3 at 2.7 eV, 3.0 at 3.3 eV, 2.4 at 5.9 eV and 2.9 at 7.4 eV.", "Light of 589 nm lies above the direct gap, so the index there is the real part of a complex one, which we haven't tested and which can change fast with the wavelength. The mean index rises by 0.2389 from 656 to 486 nm, for an Abbe number of 5.2, which doesn't count, since the crystal absorbs at or near those wavelengths.", "Sunlight (AM1.5G) offers 19.4 mA/cm² above the band gap of 1.81 eV, of which a film 500 nm thick on a mirror, with no reflection at its front, absorbs 12.3 by direct transitions. With only the radiative loss of a perfect absorber with that gap, a film's efficiency would be 16.9%. That is as uncertain as the absorption near the edge.", "The shift exceeds the gap that it corrects, so the strength of the absorption near the edge is uncertain. Where that absorption is strong, the index is uncertain too, even at long wavelengths. In a magnet one shift for all transitions is crude, and those within an ion's own shell, which colour many such crystals, are missing. Local fields would lower the index and the absorption most for light polarised perpendicular to its layers. In our tests on four layered semiconductors, that index less the one within the layers was 0.2 to 0.6 too high, so a large birefringence may be half the real one, and a small one many times too small or of the wrong sign. With Np, spin–orbit coupling could lower the edge by anything from almost nothing to about 1.2 eV, and no value from this spectrum is corrected for that. If p, d or f levels of Np form a band edge, spin–orbit coupling mixes them, which can brighten a weak or forbidden transition, though not one that parity forbids, and can shrink the spread between polarisations. r²SCAN+rVV10 misplaces the f levels of Np, so the transitions from or to them are unreliable.", "The remaining notes are on the crystal's structure and ground state.", "The magnetic order is undecided, since the states that were compared may fill their orbitals differently."]}, "run_times": {"this_property": ["HSE06 single point with band energies, 2 runs (16 atoms, 12 k-points, bands at 6 k-points, spin-polarised): 18 to 19 min each on 16 vCPUs (Intel Xeon).", "PBEsol+U single point, 2 runs (16 atoms, 6 k-points, spin-polarised): 21 to 63 s each on 4 vCPUs (Intel Xeon).", "PBEsol+U search for the lowest filling of the orbitals (16 atoms, 6 k-points, spin-polarised, light settings): 89 s on 4 vCPUs (Intel Xeon).", "r²SCAN+rVV10 single point with independent-particle optics, 2 runs (16 atoms, 72 k-points, spin-polarised): 80 s (1 k-point for the optics, 52 empty bands) and 18 min (122 empty bands, k·p interpolation between the k-points) on 16 vCPUs (Intel Xeon).", "Together these used 15 vCPU-hours."]}}